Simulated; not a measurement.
{"property": "formation energy and charge levels of a defect in a 2D semiconductor or insulator", "host": "monolayer WSe₂ (2H) under 4% biaxial tension", "formula": "WSe2", "defect": "an adatom of Se", "symbol": "Se_ad", "series": ["Adatoms on monolayer WSe₂ under 4% biaxial tension, with what is put in changing", "Se_ad in monolayer WSe₂, with the biaxial strain changing"], "method": "Plane-wave PAW DFT in our DFT code, on a free-standing monolayer that repeats only in its plane, with no symmetry and no vibrations. r²SCAN+rVV10 made 82 rough relaxations in a cell of 48 sites at one k-point, from different sites, remade bonds, random moves and net spins, and from the lowest neutral shapes among 120 relaxations in the learned potential PET-MAD and in another. r²SCAN+rVV10 relaxed the lowest few at each charge in the main cell of 108 sites at Γ, and HSE06, which has no dispersion here, relaxed the lowest few of those, and each charge's shape at the next. r²SCAN+rVV10 also tried HSE06's lowest. rev-vdW-DF2 relaxed only r²SCAN+rVV10's lowest, or failing that HSE06's. Each of these three functionals has its own lattice, which is strained and held. Forces were brought under 0.025 eV/Å. The charges from −2 to +2 were tried. The screened hybrid is a single point on HSE06's structure. It is r²SCAN with a share of exact exchange that follows the sheet's calculated screening, from 6% at short range to 100% at long range. Spin–orbit coupling is only in the values that name it, which are single points with any moment along the normal. Each listed charge's lowest state in the main cell was tested by our DFT code's search for lower electronic states. A charged cell is corrected to a lone defect by our own form of the dielectric-slab correction (after Komsa and others, Phys. Rev. X 4, 031044), with r²SCAN+rVV10's static polarisabilities and the far atoms' potentials.", "lab_check_and_known_error": "This kind missed its lab check for levels, sites and ionisation energies, and passed it for the type of doping. The levels were measured by tunnelling in Mo and W dichalcogenides on substrates, while these sheets are free, and are themselves uncertain by 0.1 to 0.35 eV. With spin–orbit shifts added, HSE06's one-electron levels missed 21 measured depths by 0.30 eV on average (14% of the gap, against a mark of 10%), mostly by being shallower, and ordered 87% of clearly different pairs rightly. Its charge transition levels missed 12 by 0.29 eV (15%), the screened hybrid's by 0.27 (14%), and both ordered only 55% rightly. HSE06 had the measured type of doping in 24 of 26 cases, and the site, shape or spin in 10 of 14, some of them measured on thicker crystals, and two hosts' ionisation energies missed by 3% on average. Before doubtful measurements were set aside those were 25 of 29, 10 of 15 and, for three hosts, 6%. No formation energy was checked against a measurement. In r²SCAN+rVV10, and mostly in Mo and W dichalcogenides, a cell about twice as large moved formation energies and levels by 0.02 eV on average (under 1% of the mean energy or gap), though a shallow carrier's can move by 0.2. In that functional VASP repeated 49 formation energies to 0.02 eV on average (0.7% of their mean size), and 99 levels to under 0.01 eV (0.3% of the gap). In 59 cases from across this kind, a search with three times the starts found an HSE06 state that was over 0.1 eV lower (4% of a typical gap) at 10 of 195 charges, by up to 0.85 eV, though at none in a Mo or W dichalcogenide.", "definitions": "A defect counts as named while its guests stay near their sites and no other atom leaves its own by most of a bond. Other defects of the same atoms, such as swaps, weren't searched in full. Charge transition levels are thermodynamic, between the lowest shapes and spins found at each charge, and include the weakly screened energy of charging a sheet in vacuum. Of the band gaps, only the screened hybrid's and G₀W₀'s have that energy too, so a level just beyond another method's edge (a negative depth) can be inside a free sheet's gap. The screened hybrid's depths can be a few tenths of an eV too large, as its gap is mostly wider than G₀W₀'s and lacks spin–orbit coupling. A substrate or a dielectric would narrow the gap, and make donors and acceptors shallower. A carrier spreads over the cell if its mean weight on the outer half of the atoms is over 60% of that on all. A charge that is only such a carrier isn't counted, and a method that doesn't hold a charge has no value for its levels. A defect that is positive at mid-gap acts as a donor, and one that is negative as an acceptor, while a neutral one may still be a deep trap. There two charges are given where a level lies within 0.1 eV, and a neutral defect's spread carrier counts as given up. The screening length is 2π times the in-plane polarisability. One-electron levels are Kohn–Sham eigenvalues above that method's valence band, aligned by the far atoms with no charge correction. They're among the ten bands on either side of the last filled one, less those that spread over the cell. Without spin or spin–orbit coupling each holds two electrons. HSE06's solid reservoirs have r²SCAN+rVV10's cells, which are scaled to its own minimum unless they hold layers, chains or molecules. In a limit that is rich in one of the host's elements, the monolayer sets the other's, and no further compound is considered. A method in which the monolayer is unstable against its elements has no such limits. Heights count from the bent sheet, and nearest atoms are in Å from the defect's middle, with z along the normal. Moments are Hirshfeld's. A small v is a vacancy.", "notes": ["In r²SCAN+rVV10 the level to the charge +2 lies well inside the valence band, and isn't listed.", "At the charge +1, r²SCAN+rVV10 didn't hold a further hole at the defect.", "At the charge -1, r²SCAN+rVV10 didn't hold a further electron at the defect.", "In r²SCAN+rVV10 the level to the charge -2 lies well inside the conduction band, and isn't listed."], "host_values": {"lattice_constants_Å": {"HSE06": [3.419], "r²SCAN+rVV10": [3.431], "rev-vdW-DF2": [3.437]}, "bonds_in_HSE06_Å": {"W–Se": [2.55]}, "band_gap_eV": {"HSE06": 1.49, "screened hybrid": 1.95, "r²SCAN+rVV10": 1.12, "rev-vdW-DF2": 1.09, "r²SCAN+rVV10 with spin–orbit coupling": 0.96}, "valence_band_from_the_vacuum_eV": {"HSE06": -5.59, "screened hybrid": -5.85, "r²SCAN+rVV10": -5.4, "rev-vdW-DF2": -5.42, "r²SCAN+rVV10 with spin–orbit coupling": -5.26}, "static_screening_length_in_r²SCAN+rVV10_Å": 47.7, "formation_energy_eV_per_formula_unit": {"HSE06": -1.8, "r²SCAN+rVV10": -1.48, "rev-vdW-DF2": -1.35}}, "formation_energy_when_neutral_eV": {"from solid Se (P3_121)": {"HSE06": 1.37, "r²SCAN+rVV10": 1.38, "rev-vdW-DF2": 1.38}, "W-rich": {"HSE06": 2.27, "r²SCAN+rVV10": 2.12, "rev-vdW-DF2": 2.05}, "Se-rich": {"HSE06": 1.37, "r²SCAN+rVV10": 1.38, "rev-vdW-DF2": 1.38}}, "energy_released_as_the_free_neutral_atom_joins_the_sheet_eV": {"HSE06": 1.0, "r²SCAN+rVV10": 1.32, "rev-vdW-DF2": 1.44}, "charge_with_the_Fermi_level_at_mid_gap": {"HSE06": "0", "screened hybrid": "0", "r²SCAN+rVV10": "0", "rev-vdW-DF2": "0"}, "charges_stable_within_the_gap": {"HSE06": [0], "screened hybrid": [0]}, "charge_transition_levels": [], "agreement_of_the_methods": "HSE06, r²SCAN+rVV10 and rev-vdW-DF2 agree on the sign of the formation energy from the elements, and span 0.01 eV, or 1% of the largest. HSE06, screened hybrid, r²SCAN+rVV10 and rev-vdW-DF2 agree on its charge at mid-gap.", "states": [{"charge": 0, "method": "HSE06", "net_spin_μB": 0, "structure": "One Se lies 2.15 Å beyond the sheet's outer plane of atoms, in line with a site of Se along the normal, with 1 Se at 2.24 Å.", "Bader_charges_e": ["Se -0.28"], "one_electron_levels_in_the_gap_eV": {"HSE06": [], "r²SCAN+rVV10 with spin–orbit coupling": []}, "nearest_atoms": ["Se 0.00 0.00 3.76", "Se 0.00 0.00 1.52", "Se 1.72 2.96 1.62", "Se -1.72 2.96 1.62", "Se 3.43 0.00 1.62", "Se 1.71 -2.97 1.62", "Se -1.71 -2.97 1.62", "Se -3.43 0.00 1.62"]}], "lowest_neutral_shapes_of_the_search": [{"method": "r²SCAN+rVV10, roughly, in the small cell", "above_the_lowest_eV": 0.0, "net_spin_μB": 0, "structure": "One Se lies 2.15 Å beyond the sheet's outer plane of atoms, in line with a site of Se along the normal, with 1 Se at 2.24 Å."}, {"method": "r²SCAN+rVV10, roughly, in the small cell", "above_the_lowest_eV": 1.28, "net_spin_μB": 0, "structure": "One Se lies 1.00 Å beyond the sheet's outer plane of atoms, with 1 Se at 2.27 Å and 1 W at 2.66 Å. Of the host's atoms, these have drawn apart: Se–W from 2.56 to 3.64 Å."}, {"method": "r²SCAN+rVV10, roughly, in the small cell", "above_the_lowest_eV": 2.16, "net_spin_μB": 0, "structure": "One Se lies 1.58 Å beyond the sheet's outer plane of atoms, in line with a site of W along the normal, with 3 Se at 2.75 (×2) and 2.79 Å and 1 W at 2.91 Å."}], "run_times": ["r²SCAN+rVV10 single point in our DFT code (48 atoms): 34 s on 4 vCPUs (Intel Xeon).", "r²SCAN+rVV10 rough relaxations of the search, up to eight in turn, in our DFT code, 17 runs (49 atoms): 158 to 3,404 s each on 4 vCPUs (AMD EPYC, Intel Xeon).", "relaxations with a learned potential, and not DFT (49 atoms): 10 s on one shared H100.", "relaxations with the learned potential PET-MAD, and not DFT (49 atoms): 60 s on 16 vCPUs (Intel Xeon).", "r²SCAN+rVV10 single point in our DFT code, 3 runs (108 to 109 atoms): 76 to 84 s each on 16 vCPUs (Intel Xeon, Intel Xeon 6975P-C).", "r²SCAN+rVV10 relaxation in our DFT code, 13 runs (109 atoms): 67 to 495 s each on 16 vCPUs (AMD EPYC, Intel Xeon).", "HSE06 single point in our DFT code (108 atoms): 291 s on 16 vCPUs (AMD EPYC 9755).", "HSE06 relaxation in our DFT code (109 atoms): 13 s on one H100.", "HSE06 search for a lower electronic state in our DFT code (109 atoms): 53 s on one H100.", "r²SCAN+rVV10 search for a lower electronic state in our DFT code (109 atoms): 530 s on 16 vCPUs (AMD EPYC).", "screened hybrid single point in our DFT code (108 atoms): 25 s on one H100.", "screened hybrid single point with a search for a lower electronic state in our DFT code (109 atoms): 47 s on one H100.", "rev-vdW-DF2 single point in our DFT code (108 atoms): 64 s on 16 vCPUs (Intel Xeon).", "rev-vdW-DF2 relaxation with a search for a lower electronic state in our DFT code (109 atoms): 115 s on 16 vCPUs (Intel Xeon).", "r²SCAN+rVV10 spin–orbit single point in our DFT code (108 atoms): 15 s on one H100.", "r²SCAN+rVV10 spin–orbit single point with a search for a lower electronic state in our DFT code (109 atoms): 21 s on one H100."]}